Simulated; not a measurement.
{"material": "amorphous Ti₁O₁.₇₁N₀.₁₉ on Ge₇Sn", "family": "amorphous insulators on silicon, germanium and other cubic channels", "design": {"channel": "Ge7Sn", "host": "Ti", "guest": null, "share": 0.5, "nitrogen": 0.1}, "what": "one periodic stack of amorphous Ti₁O₁.₇₁N₀.₁₉ and Ge₇Sn(001), with two interfaces", "formula": "Sn12Ti46Ge76N10O93", "method": "A stack is periodic, with two abrupt interfaces on Ge₇Sn(001), and has no native oxide, interlayer, hydrogen or fixed charge. The insulator has just enough extra anions to take the electrons of the faces' cut bonds. The channel is an unstrained, ordered cell of eight atoms, and not a random alloy. The insulator was melted and quenched between the faces by the learned potential PET-MAD, with every mass set to 25 u, under restraints that keep the channel whole, its back bonds free of anions, the anions apart and the film unpolarised. Then r²SCAN relaxed it for up to about eight steps at one k-point, with the channel's inner planes held, and lined up the two sides by the potentials at their atoms. The insulator's edges are medians over 6 cells of the glass alone, which PET-MAD quenched and r²SCAN relaxed. They are from PBE0 with 1/ε∞ of exact exchange, in one snapshot of PET-MAD's zero-point and 300 K vibrations. The channel's edges are HSE06's at r²SCAN's lattice, with the valence edge raised as spin–orbit coupling raises r²SCAN's. The code is our DFT code, but for the channel's lattice and spin–orbit shift and the glass's ε∞, which are VASP's.", "check_against_measurements": {"summary": "This method failed its check, against internal photoemission from one group on 12 channels and photoemission from seven groups on silicon. Between channels, a change in the insulator's conduction edge over the channel's valence edge was 0.68 eV off (root mean square), where 0.5 was allowed and predicting no change gives 0.70. A change of insulator was 0.69 eV off for electrons, against 0.64, and 0.87 for holes, against 0.92. Without silica, both were about twice as far off as predicting no change. Against internal photoemission, the conduction edges of insulators other than silica lay 0.5 eV too low on silicon, on average, and 0.5 eV too high on germanium. Barriers for holes were 0.7 eV too high on average, and Al₂O₃'s and HfO₂'s on silicon 0.9 to 2.3 eV too high. Nine of the alloy channels weren't compared, SiGe among them. The channel's gap, which the barrier for electrons subtracts, is unchecked, as are the density, the permittivity and the bonds.", "properties": {}}, "caveats": ["The potential feels no long-range field, and it sets where the ions near the interface end up, and so the interface's dipole. Melting eight pairs again in r²SCAN moved their mean barriers by up to 0.7 eV, and the standard errors leave that out.", "A stack has a gap if r²SCAN gives it over 0.3 eV at its one k-point. The others are averaged in, and the mean is unsound if they are the majority.", "By our own rule, a cell is partly crystallised if its cations' strongest Bragg peak is over half a perfect crystal's. Glassy ones have 0.15 to 0.4 of it, and some lie between.", "The hybrid's gaps of these glasses can miss those of real films by about 2 eV either way. Silica's is 9.9 eV against a measured 8.9 (Afanas'ev and Stesmans, 2000)."], "caution": "Some of these results are doubtful; see the notes after them.", "this_stack": {"electron_barrier_ev": 1.513, "hole_barrier_ev": 2.379, "r2scan_gap_at_one_k_point_ev": 0.481}, "mean_of_all_stacks": {"electron_barrier_ev": 1.299, "hole_barrier_ev": 2.593, "percent_with_a_gap": 80.0}, "partly_crystallised": false, "strongest_bragg_peak_of_the_cations": 0.197, "mean_atom_of_the_channel_faces": {"bonds_to_insulator_anions": 2.062, "bonds_to_insulator_cations": 0.0, "bonds_along_the_face": 0.0, "share_with_under_four_bonds": 0.062}, "largest_force_left_ev_angstrom": 0.368, "quench_ps": 14.1, "structure_from_learned_potential": {"lattice_angstrom": [[11.592, 0.0, 0.0], [0.0, 11.592, 0.0], [0.0, 0.0, 31.336]], "sites_fractional": [["Ge", 0.9891, 0.966, 0.4663], ["Ge", 0.2518, 0.2701, 0.4728], ["Ge", 0.9848, 0.4694, 0.4593], ["Ge", 0.2441, 0.7449, 0.4732], ["Ge", 0.5345, 0.004, 0.465], ["Ge", 0.7153, 0.2269, 0.4684], ["Ge", 0.4782, 0.4594, 0.4689], ["Ge", 0.7685, 0.7637, 0.4707], ["Ge", 0.1326, 0.3708, 0.4168], ["Sn", 0.3659, 0.1165, 0.4259], ["Ge", 0.1268, 0.8633, 0.4196], ["Sn", 0.3781, 0.6223, 0.423], ["Ge", 0.6131, 0.3615, 0.4186], ["Sn", 0.8747, 0.1247, 0.4219], ["Ge", 0.635, 0.8683, 0.4186], ["Sn", 0.8721, 0.6245, 0.4175], ["Ge", 0.0049, 0.2508, 0.3714], ["Ge", 0.2432, 0.9918, 0.3729], ["Ge", 0.0043, 0.7513, 0.3702], ["Ge", 0.2494, 0.4994, 0.3713], ["Ge", 0.4931, 0.2427, 0.3715], ["Ge", 0.7499, 0.9977, 0.3707], ["Ge", 0.5047, 0.7502, 0.3724], ["Ge", 0.7393, 0.4902, 0.3722], ["Ge", 0.125, 0.125, 0.3252], ["Ge", 0.375, 0.375, 0.3252], ["Ge", 0.125, 0.625, 0.3252], ["Ge", 0.375, 0.875, 0.3252], ["Ge", 0.625, 0.125, 0.3252], ["Ge", 0.875, 0.375, 0.3252], ["Ge", 0.625, 0.625, 0.3252], ["Ge", 0.875, 0.875, 0.3252], ["Ge", 0.0041, 0.9959, 0.2805], ["Ge", 0.2459, 0.2541, 0.2805], ["Ge", 0.0041, 0.4959, 0.2805], ["Ge", 0.2459, 0.7541, 0.2805], ["Ge", 0.5041, 0.9959, 0.2805], ["Ge", 0.7459, 0.2541, 0.2805], ["Ge", 0.5041, 0.4959, 0.2805], ["Ge", 0.7459, 0.7541, 0.2805], ["Ge", 0.125, 0.375, 0.2327], ["Sn", 0.375, 0.125, 0.2327], ["Ge", 0.125, 0.875, 0.2327], ["Sn", 0.375, 0.625, 0.2327], ["Ge", 0.625, 0.375, 0.2327], ["Sn", 0.875, 0.125, 0.2327], ["Ge", 0.625, 0.875, 0.2327], ["Sn", 0.875, 0.625, 0.2327], ["Ge", 0.0041, 0.2541, 0.185], ["Ge", 0.2459, 0.9959, 0.185], ["Ge", 0.0041, 0.7541, 0.185], ["Ge", 0.2459, 0.4959, 0.185], ["Ge", 0.5041, 0.2541, 0.185], ["Ge", 0.7459, 0.9959, 0.185], ["Ge", 0.5041, 0.7541, 0.185], ["Ge", 0.7459, 0.4959, 0.185], ["Ge", 0.125, 0.125, 0.1403], ["Ge", 0.375, 0.375, 0.1403], ["Ge", 0.125, 0.625, 0.1403], ["Ge", 0.375, 0.875, 0.1403], ["Ge", 0.625, 0.125, 0.1403], ["Ge", 0.875, 0.375, 0.1403], ["Ge", 0.625, 0.625, 0.1403], ["Ge", 0.875, 0.875, 0.1403], ["Ge", 0.9945, 0.0002, 0.0953], ["Ge", 0.2455, 0.2619, 0.0968], ["Ge", 0.0045, 0.4978, 0.0943], ["Ge", 0.2397, 0.7595, 0.0925], ["Ge", 0.5077, 0.9959, 0.095], ["Ge", 0.7394, 0.2614, 0.0938], ["Ge", 0.4927, 0.5094, 0.0946], ["Ge", 0.7513, 0.7496, 0.0925], ["Ge", 0.1373, 0.3916, 0.0478], ["Sn", 0.3843, 0.1396, 0.0513], ["Ge", 0.1042, 0.8749, 0.046], ["Sn", 0.3566, 0.6248, 0.04], ["Ge", 0.6204, 0.393, 0.0486], ["Sn", 0.8687, 0.1317, 0.0458], ["Ge", 0.6324, 0.8818, 0.0467], ["Sn", 0.8839, 0.6203, 0.0404], ["Ge", 0.0266, 0.2495, 0.006], ["Ge", 0.2148, 0.0354, 0.0157], ["Ge", 0.9769, 0.7711, 0.9867], ["Ge", 0.2596, 0.4739, 0.9805], ["Ge", 0.4841, 0.2937, 0.0013], ["Ge", 0.7728, 0.977, 0.9943], ["Ge", 0.5241, 0.7477, 0.9986], ["Ge", 0.7168, 0.5208, 0.993], ["O", 0.5266, 0.2776, 0.9471], ["O", 0.0594, 0.8423, 0.7721], ["O", 0.2109, 0.3313, 0.6247], ["Ti", 0.0477, 0.1454, 0.5445], ["Ti", 0.468, 0.0447, 0.8537], ["N", 0.6443, 0.0888, 0.4893], ["Ti", 0.967, 0.4356, 0.8283], ["Ti", 0.1311, 0.9145, 0.7257], ["N", 0.4033, 0.7353, 0.6258], ["Ti", 0.0336, 0.1123, 0.6519], ["O", 0.0793, 0.0234, 0.5054], ["Ti", 0.0873, 0.3965, 0.6483], ["O", 0.0339, 0.3134, 0.8665], ["O", 0.4203, 0.6333, 0.6976], ["Ti", 0.1057, 0.5539, 0.747], ["Ti", 0.6349, 0.8253, 0.5917], ["O", 0.8881, 0.0887, 0.5376], ["O", 0.0413, 0.5062, 0.6065], ["Ti", 0.4851, 0.5917, 0.6405], ["O", 0.9667, 0.8993, 0.5908], ["O", 0.7396, 0.287, 0.6455], ["O", 0.8118, 0.6638, 0.9221], ["N", 0.3612, 0.9543, 0.883], ["Ti", 0.9052, 0.2871, 0.9052], ["O", 0.0013, 0.4792, 0.5155], ["O", 0.1954, 0.0293, 0.7572], ["O", 0.9607, 0.2998, 0.9572], ["O", 0.1154, 0.7579, 0.8565], ["Ti", 0.5039, 0.0303, 0.618], ["Ti", 0.5605, 0.1388, 0.7193], ["Ti", 0.727, 0.8955, 0.8259], ["O", 0.1174, 0.134, 0.9899], ["O", 0.0757, 0.4467, 0.7873], ["O", 0.3969, 0.4192, 0.9964], ["Ti", 0.1163, 0.5758, 0.5467], ["Ti", 0.9962, 0.7742, 0.8203], ["O", 0.2043, 0.6805, 0.5765], ["O", 0.8915, 0.8572, 0.4918], ["O", 0.0534, 0.6999, 0.9449], ["O", 0.08, 0.9519, 0.9255], ["O", 0.7888, 0.4893, 0.5607], ["O", 0.4774, 0.0177, 0.7432], ["Ti", 0.8804, 0.8157, 0.5573], ["O", 0.4477, 0.3064, 0.5791], ["Ti", 0.6627, 0.5815, 0.5481], ["Ti", 0.6022, 0.3618, 0.9083], ["O", 0.5938, 0.4366, 0.6245], ["N", 0.8455, 0.853, 0.9675], ["O", 0.3939, 0.9588, 0.6557], ["N", 0.698, 0.0658, 0.704], ["N", 0.7223, 0.7095, 0.5213], ["O", 0.3869, 0.5283, 0.8209], ["O", 0.7035, 0.8322, 0.8799], ["Ti", 0.3934, 0.806, 0.9062], ["O", 0.2246, 0.903, 0.5984], ["O", 0.6232, 0.3707, 0.8404], ["O", 0.5321, 0.801, 0.9431], ["Ti", 0.3377, 0.6893, 0.8071], ["Ti", 0.1702, 0.6832, 0.9051], ["O", 0.4925, 0.4767, 0.8911], ["Ti", 0.7227, 0.1022, 0.8948], ["Ti", 0.8698, 0.3745, 0.5325], ["Ti", 0.1819, 0.2987, 0.8972], ["O", 0.672, 0.6005, 0.8477], ["O", 0.6853, 0.4592, 0.9418], ["Ti", 0.922, 0.8604, 0.6485], ["O", 0.3743, 0.3572, 0.4883], ["Ti", 0.558, 0.6211, 0.7349], ["O", 0.8696, 0.3679, 0.4701], ["O", 0.5574, 0.5083, 0.5135], ["O", 0.7538, 0.0404, 0.8399], ["O", 0.8404, 0.529, 0.6507], ["O", 0.2374, 0.8225, 0.7016], ["Ti", 0.3842, 0.7942, 0.6792], ["Ti", 0.5004, 0.8814, 0.7708], ["O", 0.7358, 0.9195, 0.558], ["O", 0.6536, 0.6648, 0.983], ["O", 0.4861, 0.7061, 0.7829], ["O", 0.7417, 0.4019, 0.7217], ["N", 0.6463, 0.1256, 0.5941], ["N", 0.8149, 0.8305, 0.6962], ["Ti", 0.7362, 0.0804, 0.5444], ["O", 0.3064, 0.003, 0.9714], ["Ti", 0.8407, 0.7274, 0.7426], ["Ti", 0.692, 0.3677, 0.7741], ["O", 0.0079, 0.263, 0.663], ["O", 0.6331, 0.9124, 0.6418], ["Ti", 0.8101, 0.5831, 0.8732], ["O", 0.7093, 0.6537, 0.7469], ["Ti", 0.2528, 0.9974, 0.8086], ["O", 0.7047, 0.0191, 0.9445], ["O", 0.9719, 0.6365, 0.7447], ["O", 0.0181, 0.9515, 0.6849], ["Ti", 0.3162, 0.3903, 0.5868], ["Ti", 0.3247, 0.5114, 0.8777], ["Ti", 0.7185, 0.4453, 0.6659], ["O", 0.8769, 0.062, 0.6395], ["O", 0.1234, 0.4795, 0.6957], ["N", 0.5276, 0.1787, 0.6613], ["O", 0.2611, 0.8066, 0.9346], ["O", 0.22, 0.6397, 0.7726], ["O", 0.1701, 0.2314, 0.5175], ["O", 0.809, 0.7574, 0.609], ["O", 0.191, 0.3634, 0.95], ["O", 0.3023, 0.3522, 0.8697], ["O", 0.229, 0.4659, 0.5471], ["Ti", 0.7181, 0.7834, 0.9342], ["Ti", 0.0053, 0.0014, 0.8796], ["O", 0.9673, 0.2812, 0.5597], ["O", 0.2973, 0.5727, 0.9385], ["Ti", 0.6763, 0.9049, 0.7037], ["O", 0.9049, 0.123, 0.8954], ["O", 0.8455, 0.3801, 0.801], ["O", 0.1043, 0.1051, 0.5982], ["O", 0.8662, 0.4396, 0.8836], ["Ti", 0.9277, 0.6228, 0.616], ["O", 0.3726, 0.5025, 0.6199], ["O", 0.9997, 0.7249, 0.6511], ["O", 0.3646, 0.1053, 0.8166], ["O", 0.5735, 0.4874, 0.7711], ["O", 0.933, 0.6081, 0.8358], ["O", 0.9253, 0.884, 0.8564], ["O", 0.9665, 0.6773, 0.5596], ["O", 0.614, 0.5707, 0.6816], ["O", 0.6119, 0.2408, 0.7609], ["O", 0.743, 0.2589, 0.9058], ["O", 0.1653, 0.5378, 0.8772], ["Ti", 0.5497, 0.5059, 0.8334], ["O", 0.3768, 0.0959, 0.5941], ["O", 0.2112, 0.149, 0.9059], ["O", 0.5714, 0.134, 0.8816], ["O", 0.3366, 0.8608, 0.7944], ["O", 0.1252, 0.0179, 0.843], ["O", 0.8377, 0.7939, 0.7964], ["Ti", 0.7365, 0.1304, 0.6486], ["Ti", 0.235, 0.9976, 0.9207], ["Ti", 0.5685, 0.2769, 0.6151], ["O", 0.3232, 0.804, 0.5161], ["O", 0.1417, 0.6452, 0.4931], ["O", 0.5074, 0.9023, 0.5753], ["O", 0.6656, 0.8902, 0.7667], ["O", 0.1809, 0.0816, 0.673], ["O", 0.5506, 0.927, 0.8282], ["Ti", 0.3103, 0.7883, 0.5766], ["N", 0.3397, 0.6947, 0.8683], ["Ti", 0.2638, 0.0314, 0.6264], ["O", 0.5946, 0.661, 0.5946], ["O", 0.7443, 0.2641, 0.5231], ["O", 0.5297, 0.8132, 0.7125]]}, "structure_after_r2scan": {"lattice_angstrom": [[11.592, 0.0, 0.0], [0.0, 11.592, 0.0], [0.0, 0.0, 31.336]], "sites_fractional": [["Ge", 0.9977, 0.9661, 0.4645], ["Ge", 0.2591, 0.2745, 0.4688], ["Ge", 0.9842, 0.4665, 0.4565], ["Ge", 0.2468, 0.7425, 0.4685], ["Ge", 0.5477, 0.018, 0.4617], ["Ge", 0.737, 0.2438, 0.4673], ["Ge", 0.4864, 0.4584, 0.4658], ["Ge", 0.7729, 0.7684, 0.4692], ["Ge", 0.1344, 0.3717, 0.4154], ["Sn", 0.3711, 0.119, 0.4241], ["Ge", 0.1302, 0.8634, 0.4177], ["Sn", 0.383, 0.6201, 0.4216], ["Ge", 0.6197, 0.3607, 0.4172], ["Sn", 0.8794, 0.1205, 0.4215], ["Ge", 0.6371, 0.8698, 0.4182], ["Sn", 0.8728, 0.6249, 0.4173], ["Ge", 0.0055, 0.2503, 0.3706], ["Ge", 0.2459, 0.9933, 0.3716], ["Ge", 0.0046, 0.7514, 0.3694], ["Ge", 0.25, 0.5004, 0.3699], ["Ge", 0.4968, 0.2453, 0.3702], ["Ge", 0.7497, 0.9991, 0.3703], ["Ge", 0.5067, 0.7519, 0.3715], ["Ge", 0.7403, 0.4919, 0.3709], ["Ge", 0.125, 0.125, 0.3252], ["Ge", 0.375, 0.375, 0.3252], ["Ge", 0.125, 0.625, 0.3252], ["Ge", 0.375, 0.875, 0.3252], ["Ge", 0.625, 0.125, 0.3252], ["Ge", 0.875, 0.375, 0.3252], ["Ge", 0.625, 0.625, 0.3252], ["Ge", 0.875, 0.875, 0.3252], ["Ge", 0.0041, 0.9959, 0.2805], ["Ge", 0.2459, 0.2541, 0.2805], ["Ge", 0.0041, 0.4959, 0.2805], ["Ge", 0.2459, 0.7541, 0.2805], ["Ge", 0.5041, 0.9959, 0.2805], ["Ge", 0.7459, 0.2541, 0.2805], ["Ge", 0.5041, 0.4959, 0.2805], ["Ge", 0.7459, 0.7541, 0.2805], ["Ge", 0.125, 0.375, 0.2327], ["Sn", 0.375, 0.125, 0.2327], ["Ge", 0.125, 0.875, 0.2327], ["Sn", 0.375, 0.625, 0.2327], ["Ge", 0.625, 0.375, 0.2327], ["Sn", 0.875, 0.125, 0.2327], ["Ge", 0.625, 0.875, 0.2327], ["Sn", 0.875, 0.625, 0.2327], ["Ge", 0.0041, 0.2541, 0.185], ["Ge", 0.2459, 0.9959, 0.185], ["Ge", 0.0041, 0.7541, 0.185], ["Ge", 0.2459, 0.4959, 0.185], ["Ge", 0.5041, 0.2541, 0.185], ["Ge", 0.7459, 0.9959, 0.185], ["Ge", 0.5041, 0.7541, 0.185], ["Ge", 0.7459, 0.4959, 0.185], ["Ge", 0.125, 0.125, 0.1403], ["Ge", 0.375, 0.375, 0.1403], ["Ge", 0.125, 0.625, 0.1403], ["Ge", 0.375, 0.875, 0.1403], ["Ge", 0.625, 0.125, 0.1403], ["Ge", 0.875, 0.375, 0.1403], ["Ge", 0.625, 0.625, 0.1403], ["Ge", 0.875, 0.875, 0.1403], ["Ge", 0.9934, 0.0014, 0.094], ["Ge", 0.2434, 0.2608, 0.0969], ["Ge", 0.0044, 0.4962, 0.0947], ["Ge", 0.2343, 0.7632, 0.0923], ["Ge", 0.5073, 0.9953, 0.0955], ["Ge", 0.7426, 0.2572, 0.0949], ["Ge", 0.4891, 0.5103, 0.0954], ["Ge", 0.7515, 0.7515, 0.0923], ["Ge", 0.1392, 0.3942, 0.048], ["Sn", 0.3775, 0.131, 0.0515], ["Ge", 0.1005, 0.8774, 0.0426], ["Sn", 0.3567, 0.6351, 0.041], ["Ge", 0.6168, 0.3864, 0.0534], ["Sn", 0.8695, 0.1337, 0.0428], ["Ge", 0.6328, 0.8844, 0.0468], ["Sn", 0.8858, 0.6223, 0.0407], ["Ge", 0.0255, 0.2577, 0.0042], ["Ge", 0.2101, 0.0363, 0.0114], ["Ge", 0.9713, 0.7697, 0.9841], ["Ge", 0.2741, 0.4838, 0.9846], ["Ge", 0.4864, 0.2834, 0.0055], ["Ge", 0.7693, 0.9762, 0.9932], ["Ge", 0.5238, 0.7504, 0.0008], ["Ge", 0.7104, 0.5205, 0.0027], ["O", 0.5278, 0.2717, 0.9507], ["O", 0.0894, 0.8812, 0.7695], ["O", 0.2199, 0.338, 0.6251], ["Ti", 0.0566, 0.1482, 0.5401], ["Ti", 0.4629, 0.0332, 0.8515], ["N", 0.6637, 0.0945, 0.4856], ["Ti", 0.9518, 0.4409, 0.8232], ["Ti", 0.1462, 0.9446, 0.7144], ["N", 0.4124, 0.7404, 0.6193], ["Ti", 0.0357, 0.1127, 0.6458], ["O", 0.0868, 0.0176, 0.5053], ["Ti", 0.0917, 0.3991, 0.6467], ["O", 0.0258, 0.3376, 0.8658], ["O", 0.4192, 0.6358, 0.6908], ["Ti", 0.1073, 0.5635, 0.7454], ["Ti", 0.6458, 0.8215, 0.5829], ["O", 0.8965, 0.0972, 0.5306], ["O", 0.0432, 0.5022, 0.603], ["Ti", 0.4889, 0.5936, 0.6349], ["O", 0.9764, 0.8999, 0.59], ["O", 0.7395, 0.2936, 0.6395], ["O", 0.7925, 0.6493, 0.9234], ["N", 0.3577, 0.9572, 0.8859], ["Ti", 0.8994, 0.2949, 0.9022], ["O", 0.0024, 0.478, 0.5127], ["O", 0.212, 0.0556, 0.749], ["O", 0.9575, 0.3042, 0.9543], ["O", 0.117, 0.7482, 0.8458], ["Ti", 0.5108, 0.0229, 0.6081], ["Ti", 0.5531, 0.1364, 0.7117], ["Ti", 0.7208, 0.8917, 0.8226], ["O", 0.114, 0.1401, 0.9886], ["O", 0.0688, 0.4586, 0.7845], ["O", 0.3931, 0.4009, 0.002], ["Ti", 0.1191, 0.5756, 0.5421], ["Ti", 0.0099, 0.7907, 0.8068], ["O", 0.2079, 0.6761, 0.5736], ["O", 0.9003, 0.856, 0.4898], ["O", 0.0359, 0.7076, 0.9382], ["O", 0.0818, 0.9698, 0.9186], ["O", 0.8029, 0.5017, 0.5631], ["O", 0.4719, 0.016, 0.7377], ["Ti", 0.8935, 0.819, 0.5543], ["O", 0.4449, 0.307, 0.5746], ["Ti", 0.6711, 0.5823, 0.5448], ["Ti", 0.607, 0.3647, 0.9163], ["O", 0.5891, 0.4398, 0.6213], ["N", 0.8352, 0.8468, 0.9677], ["O", 0.402, 0.9621, 0.6492], ["N", 0.6911, 0.0627, 0.6951], ["N", 0.7243, 0.7177, 0.521], ["O", 0.3933, 0.5412, 0.8226], ["O", 0.7146, 0.8201, 0.8767], ["Ti", 0.3793, 0.8091, 0.9115], ["O", 0.2287, 0.9008, 0.5938], ["O", 0.6216, 0.3637, 0.8281], ["O", 0.5298, 0.7987, 0.9445], ["Ti", 0.3381, 0.694, 0.8061], ["Ti", 0.1587, 0.6929, 0.8992], ["O", 0.5124, 0.4757, 0.8895], ["Ti", 0.7163, 0.1043, 0.8926], ["Ti", 0.8768, 0.378, 0.5345], ["Ti", 0.1762, 0.3424, 0.8986], ["O", 0.669, 0.6015, 0.8395], ["O", 0.6896, 0.4463, 0.9533], ["Ti", 0.9277, 0.8473, 0.6456], ["O", 0.3809, 0.3592, 0.4857], ["Ti", 0.5561, 0.6209, 0.7301], ["O", 0.8666, 0.3684, 0.471], ["O", 0.5694, 0.5061, 0.5104], ["O", 0.751, 0.0325, 0.8392], ["O", 0.846, 0.5291, 0.65], ["O", 0.2427, 0.8361, 0.6953], ["Ti", 0.388, 0.7955, 0.6731], ["Ti", 0.4995, 0.882, 0.7661], ["O", 0.7518, 0.9251, 0.5549], ["O", 0.6431, 0.656, 0.987], ["O", 0.4789, 0.7105, 0.7762], ["O", 0.7347, 0.407, 0.7164], ["N", 0.6478, 0.124, 0.5905], ["N", 0.815, 0.8282, 0.6926], ["Ti", 0.7457, 0.0837, 0.5403], ["O", 0.2932, 0.0092, 0.9651], ["Ti", 0.8372, 0.7302, 0.7394], ["Ti", 0.6839, 0.3622, 0.7691], ["O", 0.0186, 0.2622, 0.6607], ["O", 0.6348, 0.8996, 0.6347], ["Ti", 0.8025, 0.5921, 0.8687], ["O", 0.7067, 0.6552, 0.7455], ["Ti", 0.2464, 0.0019, 0.8001], ["O", 0.7085, 0.0264, 0.9432], ["O", 0.9888, 0.6728, 0.7507], ["O", 0.0128, 0.9569, 0.68], ["Ti", 0.3161, 0.3927, 0.5829], ["Ti", 0.3441, 0.5289, 0.8838], ["Ti", 0.7175, 0.4484, 0.6616], ["O", 0.8811, 0.0796, 0.6318], ["O", 0.1179, 0.4876, 0.6939], ["N", 0.5216, 0.1902, 0.6561], ["O", 0.2484, 0.7895, 0.9382], ["O", 0.2289, 0.6392, 0.7689], ["O", 0.1731, 0.2329, 0.5127], ["O", 0.8167, 0.7576, 0.605], ["O", 0.1832, 0.3889, 0.9541], ["O", 0.3104, 0.3716, 0.8755], ["O", 0.2274, 0.4615, 0.5423], ["Ti", 0.7125, 0.7761, 0.9329], ["Ti", 0.0063, 0.0166, 0.8721], ["O", 0.9745, 0.2838, 0.5599], ["O", 0.3373, 0.5677, 0.9417], ["Ti", 0.6732, 0.9022, 0.6967], ["O", 0.9007, 0.1364, 0.889], ["O", 0.839, 0.3749, 0.7944], ["O", 0.1154, 0.1096, 0.5937], ["O", 0.8402, 0.4432, 0.8779], ["Ti", 0.926, 0.6128, 0.6104], ["O", 0.3742, 0.5112, 0.6119], ["O", 0.0007, 0.7136, 0.648], ["O", 0.364, 0.0997, 0.815], ["O", 0.5645, 0.4882, 0.7645], ["O", 0.9237, 0.6047, 0.8317], ["O", 0.9458, 0.8929, 0.8482], ["O", 0.9744, 0.6785, 0.5559], ["O", 0.6165, 0.579, 0.6767], ["O", 0.6093, 0.2349, 0.7529], ["O", 0.7344, 0.2621, 0.9038], ["O", 0.1725, 0.5392, 0.8859], ["Ti", 0.552, 0.4994, 0.8284], ["O", 0.3826, 0.0902, 0.5857], ["O", 0.1998, 0.1865, 0.9051], ["O", 0.5655, 0.1239, 0.8801], ["O", 0.3365, 0.8656, 0.7931], ["O", 0.1367, 0.0406, 0.8414], ["O", 0.8434, 0.8087, 0.7905], ["Ti", 0.7396, 0.1368, 0.6429], ["Ti", 0.228, 0.035, 0.9136], ["Ti", 0.5671, 0.2796, 0.6101], ["O", 0.3263, 0.8003, 0.5119], ["O", 0.1433, 0.6449, 0.4895], ["O", 0.5206, 0.9043, 0.566], ["O", 0.6628, 0.8928, 0.7617], ["O", 0.1845, 0.0695, 0.6688], ["O", 0.5491, 0.9164, 0.8254], ["Ti", 0.3126, 0.7841, 0.5714], ["N", 0.3352, 0.7041, 0.8692], ["Ti", 0.2713, 0.0293, 0.6197], ["O", 0.6015, 0.6589, 0.5899], ["O", 0.7483, 0.2744, 0.5244], ["O", 0.5298, 0.813, 0.7072]]}, "definitions": "The barrier for holes is the channel's valence edge less the insulator's, and that for electrons is the insulator's conduction edge less the channel's. By our own rule, the glass's valence edge passes over one filled level for every 20 anions, which in oxides usually puts it 0.2 to 0.7 eV under the highest, and with nitrogen can put it further. Its conduction edge passes over up to as many empty levels that are spread over fewer than ten atoms.", "notes_on_the_results": {"caveats": ["The channel has next to no gap in this calculation, and any that the real one has would lower the barrier for electrons."]}, "run_times": ["r²SCAN and HSE06 on the channel's crystal in our DFT code (8 atoms): 55 s on 16 vCPUs (Intel Xeon).", "melt, quench and vibrations of the glass with PET-MAD, 6 runs (105 atoms): 2,280 to 2,873 s each on 4 vCPUs (AMD EPYC).", "r²SCAN relaxation of the glass in our DFT code, 6 runs (105 atoms): 161 to 489 s each on 16 vCPUs (AMD EPYC).", "levels of the glass in our DFT code, once with HSE06 and twice with dielectric-dependent PBE0, 6 runs (105 atoms): 326 to 529 s each on 16 vCPUs (AMD EPYC, Intel Xeon).", "melt and quench of the insulator on the channel with PET-MAD, 10 runs (237 atoms): 1,225 to 3,063 s each on 16 vCPUs (AMD EPYC).", "r²SCAN relaxation of the stack in our DFT code, 10 runs (237 atoms): 334 to 935 s each on 16 vCPUs (AMD EPYC, Intel Xeon)."]}